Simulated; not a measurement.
{"series": "Capture at the levels of v_La in rhombohedral LaAlO₃", "what_changes": "the charge", "about": "These values are gathered from the members' own records, and the series may have further members that aren't given here. A pair of members is compared in the methods that have both. The methods disagree on it if two put it in opposite orders, each by more than any stated margin, and it's otherwise too close to tell if one is within that margin. Signs are counted likewise. A percentage is null where the mean size is within the margin. Agreement between methods doesn't show that they're right.", "quantities": [{"quantity": "the level above the valence band, in eV", "methods_and_checks": ["DFT, in supercells of 120 to 224 sites, with the screened hybrid HSE06, r²SCAN with 1/ε∞ of exact exchange (DD-r²SCAN), the middle-range hybrid HISS and plain r²SCAN. Each has its own band edges and its own curves, along the line between the two charges' minima. A small v is a vacancy. HSE06's levels passed their lab check, missing 55 measured ones, mostly in Si, Ge and GaN, by 0.13 eV on average (10% of the gap), while HISS's and r²SCAN's failed it. HSE06's differences within a host missed by 0.14 eV, nearly their own mean size, its only three in oxides were about 0.4 eV too shallow, and no gate oxide or silicon nitride was checked."], "members": [{"member": "(+2/+1)", "note": "Its own record has further notes.", "HSE06": 0.21, "DD-r²SCAN": 0.69, "HISS": 0.66}, {"member": "(+1/0)", "note": "Its own record has further notes.", "HSE06": 0.26, "DD-r²SCAN": 0.73, "HISS": 0.71}, {"member": "(0/-1)", "note": "Its own record has further notes.", "HSE06": 0.55, "DD-r²SCAN": 1.02, "HISS": 1.02}, {"member": "(-1/-2)", "note": "Its own record has further notes.", "HSE06": 0.64, "DD-r²SCAN": 1.12, "HISS": 1.11}, {"member": "(-2/-3)", "HSE06": 0.79, "DD-r²SCAN": 1.26, "HISS": 1.27, "r²SCAN": 0.28}], "agreement": {"margin": 0.03, "all methods": {"on_each_member's_sign": {"agree": 5, "disagree": 0}, "on_each_pair's_order": {"agree": 10, "disagree": 0}}, "DD-r²SCAN against HSE06": {"on_each_member's_sign": {"agree": 5, "disagree": 0}, "on_each_pair's_order": {"agree": 10, "disagree": 0}, "mean_difference": 0.474, "mean_absolute_difference_as_percent_of_the_mean_size": 96.7, "mean_absolute_difference_in_changes_between_members_as_percent_of_their_mean_size": 1.9}, "HISS against HSE06": {"on_each_member's_sign": {"agree": 5, "disagree": 0}, "on_each_pair's_order": {"agree": 10, "disagree": 0}, "mean_difference": 0.464, "mean_absolute_difference_as_percent_of_the_mean_size": 94.7, "mean_absolute_difference_in_changes_between_members_as_percent_of_their_mean_size": 5.2}}}, {"quantity": "the mean of the two charges' relaxation energies, in eV", "methods_and_checks": ["DFT, in supercells of 120 to 224 sites, with the screened hybrid HSE06, r²SCAN with 1/ε∞ of exact exchange (DD-r²SCAN), the middle-range hybrid HISS and plain r²SCAN. Each has its own band edges and its own curves, along the line between the two charges' minima. A small v is a vacancy. These missed their lab check: 20 in HSE06, mostly in GaN, were too large by 0.17 eV on average (53% of their mean), as an offset and not a factor, though changes within a host were good to 28%."], "members": [{"member": "(+2/+1)", "note": "Its own record has further notes. HSE06's, DD-r²SCAN's and HISS's rest on an extended curve.", "HSE06": 0.95, "DD-r²SCAN": 1.12, "HISS": 1.34}, {"member": "(+1/0)", "note": "Its own record has further notes. HSE06's, DD-r²SCAN's and HISS's rest on an extended curve.", "HSE06": 0.92, "DD-r²SCAN": 1.15, "HISS": 1.31}, {"member": "(0/-1)", "note": "Its own record has further notes. HSE06's, DD-r²SCAN's and HISS's rest on an extended curve.", "HSE06": 1.09, "DD-r²SCAN": 1.24, "HISS": 1.43}, {"member": "(-1/-2)", "note": "Its own record has further notes. HSE06's, DD-r²SCAN's and HISS's rest on an extended curve.", "HSE06": 1.13, "DD-r²SCAN": 1.25, "HISS": 1.45}, {"member": "(-2/-3)", "note": "HSE06's, DD-r²SCAN's and HISS's rest on an extended curve.", "HSE06": 1.18, "DD-r²SCAN": 1.26, "HISS": 1.46, "r²SCAN": 0.34}], "agreement": {"margin": 0.03, "all methods": {"on_each_member's_sign": {"agree": 5, "disagree": 0}, "on_each_pair's_order": {"agree": 6, "disagree": 0, "too_close_to_tell": 4}}, "DD-r²SCAN against HSE06": {"on_each_member's_sign": {"agree": 5, "disagree": 0}, "on_each_pair's_order": {"agree": 6, "disagree": 0, "too_close_to_tell": 4}, "mean_difference": 0.15, "mean_absolute_difference_as_percent_of_the_mean_size": 14.2, "mean_absolute_difference_in_changes_between_members_as_percent_of_their_mean_size": 50.0}, "HISS against HSE06": {"on_each_member's_sign": {"agree": 5, "disagree": 0}, "on_each_pair's_order": {"agree": 6, "disagree": 0, "too_close_to_tell": 4}, "mean_difference": 0.344, "mean_absolute_difference_as_percent_of_the_mean_size": 32.6, "mean_absolute_difference_in_changes_between_members_as_percent_of_their_mean_size": 41.4}}}, {"quantity": "the classical barrier to capturing an electron, in eV, where the level is in the gap and the curves give one under 2.5", "methods_and_checks": ["DFT, in supercells of 120 to 224 sites, with the screened hybrid HSE06, r²SCAN with 1/ε∞ of exact exchange (DD-r²SCAN), the middle-range hybrid HISS and plain r²SCAN. Each has its own band edges and its own curves, along the line between the two charges' minima. A small v is a vacancy. These missed their lab check: half of 16 in HSE06 were 0.12 to 2.3 eV where the measured activation energy is under 0.09, so a high one doesn't show that the real capture is slow."], "members": [{"member": "(+2/+1)", "note": "Its own record has further notes. HSE06's is over 2.5."}, {"member": "(+1/0)", "note": "Its own record has further notes. HSE06's is over 2.5. In HSE06 the carrier moves to other atoms on the way to the conduction band, and the curves follow it."}, {"member": "(0/-1)", "note": "Its own record has further notes. HSE06's is over 2.5. HISS's rests on an extended curve."}, {"member": "(-1/-2)", "note": "Its own record has further notes. HSE06's is over 2.5. HISS's rests on an extended curve."}, {"member": "(-2/-3)", "note": "HSE06's is over 2.5."}]}, {"quantity": "the classical barrier to capturing a hole, in eV, where the level is in the gap and the curves give one under 2.5", "methods_and_checks": ["DFT, in supercells of 120 to 224 sites, with the screened hybrid HSE06, r²SCAN with 1/ε∞ of exact exchange (DD-r²SCAN), the middle-range hybrid HISS and plain r²SCAN. Each has its own band edges and its own curves, along the line between the two charges' minima. A small v is a vacancy. These missed their lab check: half of 16 in HSE06 were 0.12 to 2.3 eV where the measured activation energy is under 0.09, so a high one doesn't show that the real capture is slow."], "members": [{"member": "(+2/+1)", "note": "Its own record has further notes. HSE06's and DD-r²SCAN's rest on an extended curve.", "DD-r²SCAN": 0.04, "HISS": 0.09}, {"member": "(+1/0)", "note": "Its own record has further notes. HSE06's, DD-r²SCAN's and HISS's rest on an extended curve.", "DD-r²SCAN": 0.04, "HISS": 0.07}, {"member": "(0/-1)", "note": "Its own record has further notes. HSE06's, DD-r²SCAN's and HISS's rest on an extended curve.", "HSE06": 0.06, "DD-r²SCAN": 0.0, "HISS": 0.02}, {"member": "(-1/-2)", "note": "Its own record has further notes. HSE06's, DD-r²SCAN's and HISS's rest on an extended curve.", "HSE06": 0.04, "DD-r²SCAN": 0.0, "HISS": 0.01}, {"member": "(-2/-3)", "note": "HSE06's, DD-r²SCAN's and HISS's rest on an extended curve.", "HSE06": 0.02, "DD-r²SCAN": 0.01, "HISS": 0.0, "r²SCAN": 0.0}]}]}